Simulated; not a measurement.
{"material": "amorphous La₀.₉Mg₀.₁O₁.₄₅ on GaN", "family": "amorphous insulators on GaN and silicon carbide", "design": {"channel": "GaN", "host": "La", "guest": "Mg", "share": 0.1, "nitrogen": 0}, "what": "one cell of amorphous La₀.₉Mg₀.₁O₁.₄₅", "formula": "La34Mg4O55", "method": "Quenched from the melt with the learned potential PET-MAD, which also gave the vibrations, and relaxed with its cell in r²SCAN (our DFT code). The gap with vibrations is from one snapshot, so its difference from the gap at rest is noisy. A gap is at Γ. It passes over one filled level for every 20 anions, and up to as many empty ones that are spread over fewer than ten atoms. The optical permittivity is from r²SCAN in VASP.", "check_against_measurements": {"summary": "Barriers for holes were compared with 18 photoemission values from three groups, mostly of simple oxides on GaN. A change of insulator within one group's values was 0.63 eV off, against 1.03 eV for predicting no change, but among the metal oxides alone it was hardly better than predicting no change. Barriers for electrons failed the same check (1.6 eV off, no better than no change), and oxynitrides, the interface's own dipole and the other properties are unchecked.", "properties": {"barrier for holes": {"bar": "missed, with an error in a change of 0.63 eV, where 0.5 was allowed and predicting no change gives 1.03", "least_change_taken_as_resolved": "0.65 eV"}}, "failed": {"barrier for electrons": "an error in a change of 1.63 eV, against a bar of 0.50 and 1.60 for predicting no change"}}, "known_limit": "Against 12 measured cases on GaN and SiC, ten of this method's conduction edges were within about 0.8 eV, as often high as low. MgO's was about 3 eV too low, and that of an oxide of Al and Ti 1.5 eV too high. So a change in the barrier for electrons between insulators was no better than predicting none.", "caveats": ["By our own rule, a cell is partly crystallised if its cations' strongest Bragg peak is over half a perfect crystal's. Glassy ones have 0.15 to 0.4 of it, and some lie between.", "The hybrid's gaps of these glasses can miss those of real films by about 2 eV either way. Silica's is 9.9 eV against a measured 8.9 (Afanas'ev and Stesmans, 2000), and MgO's barriers on GaN are 2.3 eV for holes and 0.1 for electrons, against a measured 1.2 and 2.8 (Supardan and colleagues, 2019)."], "quench_ps": 13.8, "partly_crystallised": false, "density_g_cm3": 5.896, "optical_permittivity_zz": 4.169, "gap_ev": {"r2scan": 3.67, "hse06": 4.645, "dielectric_dependent_pbe0": 5.295, "dielectric_dependent_pbe0_with_vibrations": 5.053}, "cations": {"La": {"anions_around": 6.294, "median_bond_angstrom": 2.45}, "Mg": {"anions_around": 4.25, "median_bond_angstrom": 1.989}}, "largest_force_left_ev_angstrom": 0.054, "structure_from_learned_potential": {"lattice_angstrom": [[11.713, 0.0, 0.0], [0.0, 11.713, 0.0], [0.0, 0.0, 11.713]], "sites_fractional": [["O", 0.1235, 0.9679, 0.6546], ["O", 0.9189, 0.6589, 0.3945], ["Mg", 0.5431, 0.74, 0.7479], ["La", 0.8633, 0.1157, 0.8649], ["O", 0.8964, 0.2155, 0.4455], ["La", 0.1043, 0.9405, 0.2084], ["La", 0.191, 0.0801, 0.8045], ["La", 0.3136, 0.8939, 0.5897], ["O", 0.1923, 0.1254, 0.1776], ["O", 0.6843, 0.8592, 0.4796], ["O", 0.4473, 0.8187, 0.3563], ["O", 0.0581, 0.0936, 0.9473], ["O", 0.4809, 0.2881, 0.1161], ["La", 0.0265, 0.0826, 0.5136], ["La", 0.767, 0.2405, 0.5905], ["O", 0.403, 0.0677, 0.5272], ["O", 0.1647, 0.223, 0.4874], ["O", 0.9485, 0.5669, 0.0544], ["O", 0.2744, 0.849, 0.1564], ["La", 0.5691, 0.0085, 0.4039], ["La", 0.3712, 0.1345, 0.0637], ["O", 0.9276, 0.647, 0.8282], ["O", 0.887, 0.9071, 0.8489], ["Mg", 0.4573, 0.5335, 0.9359], ["O", 0.1889, 0.7289, 0.619], ["O", 0.6597, 0.1879, 0.4079], ["O", 0.6948, 0.9807, 0.2366], ["La", 0.9301, 0.763, 0.0002], ["O", 0.189, 0.4866, 0.7963], ["O", 0.4342, 0.6676, 0.8451], ["La", 0.341, 0.8034, 0.9566], ["O", 0.4732, 0.5371, 0.2776], ["O", 0.382, 0.1679, 0.8671], ["O", 0.3667, 0.3047, 0.3613], ["O", 0.1186, 0.4045, 0.2165], ["La", 0.2871, 0.1208, 0.358], ["La", 0.6654, 0.2899, 0.0397], ["O", 0.4507, 0.9628, 0.0254], ["O", 0.6735, 0.669, 0.6629], ["O", 0.6688, 0.4434, 0.5258], ["La", 0.1728, 0.4182, 0.4252], ["La", 0.5474, 0.0771, 0.7902], ["O", 0.8591, 0.209, 0.0851], ["O", 0.8477, 0.4285, 0.6968], ["La", 0.809, 0.8227, 0.3023], ["La", 0.3382, 0.6828, 0.2494], ["La", 0.8439, 0.5763, 0.5677], ["O", 0.1413, 0.7394, 0.9364], ["O", 0.321, 0.9237, 0.7897], ["La", 0.6315, 0.6028, 0.1495], ["La", 0.0594, 0.2528, 0.0705], ["La", 0.0559, 0.7947, 0.7553], ["O", 0.3282, 0.454, 0.5464], ["La", 0.8443, 0.4824, 0.8959], ["La", 0.1419, 0.5335, 0.9696], ["La", 0.6412, 0.909, 0.0288], ["O", 0.2245, 0.2574, 0.7244], ["O", 0.6955, 0.6607, 0.3226], ["La", 0.8156, 0.148, 0.277], ["O", 0.1688, 0.6149, 0.3369], ["La", 0.6158, 0.4256, 0.7362], ["La", 0.0787, 0.7516, 0.4576], ["Mg", 0.3088, 0.3269, 0.8534], ["La", 0.3178, 0.5858, 0.6871], ["La", 0.3742, 0.2665, 0.5936], ["La", 0.5698, 0.6913, 0.4672], ["La", 0.7645, 0.8655, 0.6809], ["O", 0.5027, 0.7596, 0.1156], ["O", 0.9953, 0.7729, 0.1968], ["O", 0.7304, 0.3028, 0.8493], ["O", 0.6617, 0.0931, 0.9507], ["La", 0.0489, 0.3622, 0.7041], ["O", 0.0369, 0.4907, 0.5423], ["O", 0.9412, 0.9971, 0.3258], ["La", 0.986, 0.5607, 0.2434], ["O", 0.334, 0.5668, 0.0564], ["O", 0.6993, 0.3994, 0.2096], ["O", 0.439, 0.0531, 0.2535], ["O", 0.6239, 0.4958, 0.961], ["La", 0.3341, 0.4005, 0.1761], ["O", 0.9579, 0.1783, 0.6926], ["O", 0.4404, 0.7435, 0.6145], ["O", 0.6073, 0.8766, 0.8168], ["O", 0.2449, 0.3276, 0.0082], ["Mg", 0.4336, 0.8997, 0.1937], ["O", 0.7324, 0.0654, 0.6917], ["O", 0.5587, 0.2501, 0.6637], ["La", 0.5793, 0.3723, 0.3603], ["O", 0.0062, 0.373, 0.909], ["O", 0.1711, 0.9391, 0.4016], ["O", 0.4291, 0.4297, 0.8019], ["O", 0.7608, 0.761, 0.0997], ["O", 0.9319, 0.7759, 0.6]]}, "structure_after_r2scan": {"lattice_angstrom": [[11.917, 0.066, -0.095], [0.066, 11.532, 0.122], [-0.095, 0.122, 11.684]], "sites_fractional": [["O", 0.1099, 0.9536, 0.6486], ["O", 0.9258, 0.6544, 0.3808], ["Mg", 0.5392, 0.7372, 0.7539], ["La", 0.856, 0.1252, 0.879], ["O", 0.8954, 0.2152, 0.4502], ["La", 0.1099, 0.9511, 0.1959], ["La", 0.1653, 0.0757, 0.7989], ["La", 0.3113, 0.8908, 0.5941], ["O", 0.2078, 0.1351, 0.1755], ["O", 0.69, 0.8545, 0.4914], ["O", 0.4568, 0.8213, 0.3602], ["O", 0.0599, 0.0745, 0.9627], ["O", 0.4648, 0.3081, 0.0595], ["La", 0.0314, 0.0802, 0.5054], ["La", 0.7697, 0.2341, 0.5947], ["O", 0.4114, 0.0616, 0.5359], ["O", 0.1788, 0.2142, 0.4926], ["O", 0.956, 0.5759, 0.0417], ["O", 0.2823, 0.8581, 0.159], ["La", 0.5761, 0.004, 0.4109], ["La", 0.3802, 0.1237, 0.0573], ["O", 0.8954, 0.6942, 0.826], ["O", 0.8297, 0.9267, 0.9054], ["Mg", 0.4604, 0.5235, 0.9429], ["O", 0.1992, 0.7207, 0.5904], ["O", 0.6637, 0.1845, 0.4195], ["O", 0.6986, 0.9845, 0.2437], ["La", 0.9369, 0.7825, 0.0034], ["O", 0.1463, 0.5539, 0.7729], ["O", 0.4322, 0.6617, 0.8496], ["La", 0.3376, 0.7962, 0.9611], ["O", 0.4755, 0.5338, 0.2804], ["O", 0.3778, 0.1488, 0.8509], ["O", 0.3692, 0.3026, 0.3503], ["O", 0.122, 0.4015, 0.2099], ["La", 0.2996, 0.1137, 0.3574], ["La", 0.6606, 0.2983, 0.0347], ["O", 0.4571, 0.9528, 0.0208], ["O", 0.6694, 0.6619, 0.6782], ["O", 0.6597, 0.4562, 0.5285], ["La", 0.1765, 0.4144, 0.4218], ["La", 0.555, 0.0776, 0.7844], ["O", 0.8613, 0.2132, 0.083], ["O", 0.8511, 0.4418, 0.6942], ["La", 0.8129, 0.8243, 0.3049], ["La", 0.345, 0.6836, 0.2556], ["La", 0.8432, 0.5727, 0.5424], ["O", 0.1317, 0.7428, 0.9421], ["O", 0.2874, 0.9018, 0.7922], ["La", 0.6361, 0.6011, 0.162], ["La", 0.0617, 0.2538, 0.0683], ["La", 0.0749, 0.7571, 0.7421], ["O", 0.3302, 0.4435, 0.5472], ["La", 0.8424, 0.504, 0.8862], ["La", 0.1419, 0.5327, 0.9644], ["La", 0.652, 0.9071, 0.0229], ["O", 0.2173, 0.2716, 0.7392], ["O", 0.7027, 0.6538, 0.3383], ["La", 0.8104, 0.1558, 0.2785], ["O", 0.1736, 0.615, 0.3322], ["La", 0.6151, 0.4334, 0.7303], ["La", 0.0767, 0.7616, 0.4426], ["Mg", 0.3242, 0.3093, 0.8652], ["La", 0.3217, 0.5801, 0.6848], ["La", 0.366, 0.2563, 0.6116], ["La", 0.5764, 0.6898, 0.4777], ["La", 0.7752, 0.8453, 0.7057], ["O", 0.5084, 0.7502, 0.1244], ["O", 0.0062, 0.7828, 0.202], ["O", 0.7331, 0.3092, 0.8433], ["O", 0.6482, 0.1042, 0.9564], ["La", 0.0438, 0.3667, 0.7017], ["O", 0.0283, 0.473, 0.5236], ["O", 0.9458, 0.0029, 0.3216], ["La", 0.9999, 0.5665, 0.2327], ["O", 0.3296, 0.5699, 0.0574], ["O", 0.684, 0.3764, 0.2199], ["O", 0.4509, 0.0575, 0.247], ["O", 0.6308, 0.5018, 0.9644], ["La", 0.3312, 0.3955, 0.1688], ["O", 0.9742, 0.1715, 0.7078], ["O", 0.439, 0.7381, 0.618], ["O", 0.6027, 0.8769, 0.8124], ["O", 0.2326, 0.3325, 0.9979], ["Mg", 0.447, 0.8972, 0.1943], ["O", 0.7408, 0.063, 0.6971], ["O", 0.5598, 0.2555, 0.6577], ["La", 0.5682, 0.3674, 0.3752], ["O", 0.0021, 0.3815, 0.9046], ["O", 0.1753, 0.9471, 0.3962], ["O", 0.4241, 0.4263, 0.8041], ["O", 0.7682, 0.7587, 0.1134], ["O", 0.9353, 0.7621, 0.5916]]}, "run_times": ["r²SCAN and HSE06 on the channel's crystal in our DFT code (4 atoms): 11 s on 16 vCPUs (Intel Xeon).", "melt, quench and vibrations of the glass with PET-MAD, 6 runs (93 atoms): 1,306 to 1,490 s each on 4 vCPUs (AMD EPYC, Intel Xeon).", "r²SCAN relaxation of the glass in our DFT code, 6 runs (93 atoms): 139 to 777 s each on 16 vCPUs (AMD EPYC).", "levels of the glass in our DFT code, once with HSE06 and twice with dielectric-dependent PBE0, 6 runs (93 atoms): 249 to 1,548 s each on 16 vCPUs (AMD EPYC, Intel Xeon).", "melt and quench of the insulator on the channel with PET-MAD, 10 runs (275 atoms): 1,322 to 2,074 s each on 16 vCPUs (AMD EPYC).", "r²SCAN relaxation of the stack in our DFT code, 10 runs (365 atoms): 658 to 1,052 s each on 16 vCPUs (AMD EPYC, Intel Xeon)."]}